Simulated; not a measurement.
{"formula": "Ba2As2O5", "space_group": "P2_1/c", "property": "refractive index and optical absorption", "method": {"name": "r²SCAN by independent particles, moved to HSE06's gap, without excitons, local fields, phonons or spin–orbit coupling", "program": "dft", "known_error": "In our tests on 54 crystals with direct gaps over 1.2 eV, it missed the refractive index measured below the gap by 3% on average, while Abbe numbers were about a quarter too high, and absorption near the edge was often only half the measured."}, "notes": ["Local fields, which are strong in a molecule or a molecular ion, would lower the index most along its bonds, and can halve the birefringence.", "Coordinates of k are in the reciprocal axes of the conventional cell.", "The remaining notes are on the crystal's structure and ground state.", "The gap in r²SCAN is typically 20 to 30% too narrow, by our tests."], "structure": {"cell": {"a": 6.857, "b": 7.375, "c": 6.328, "beta": 90.42}, "sites": [["Ba", "4e", 0.3407, 0.0614, 0.2611], ["As", "4e", 0.1525, 0.6016, 0.2837], ["O", "2a", 0, 0, 0], ["O", "4e", 0.2865, 0.0856, 0.697], ["O", "4e", 0.3365, 0.7019, 0.4375]], "relaxed_in": "r²SCAN", "starting_structure": "a guess, made by putting other elements into another crystal's structure, and relaxing or resizing it with learned potentials"}, "values": {"refractive_index_at_long_wavelengths": 1.94, "electronic_permittivity": 3.75, "refractive_index_at_589_nm": 1.98, "refractive_index_at_589_nm_by_polarisation": {"at 44° from c": 1.93, "along b": 1.95, "at 43° from a": 2.07}, "birefringence_at_long_wavelengths": 0.126, "birefringence_at_589_nm": 0.145, "abbe_number": 27, "onset_of_direct_absorption_at_1_per_μm_eV": 4.16, "onset_above_band_gap_eV": 0.03, "onset_of_direct_absorption_at_10_per_μm_eV": 4.96, "direct_absorption_at_589_nm_per_μm": 0, "efficiency_of_an_ideal_solar_cell_0.5_μm_thick_by_direct_absorption_percent": 0.0}, "ground_state": {"method": "r²SCAN", "program": "dft", "energy_above_hull_meV_per_atom": 93, "magnetic_order": "none"}, "notes_on_the_results": {"notes": ["Every transition is moved up by 0.74 eV, which makes the least direct gap 4.12 eV, as in HSE06. That is also its band gap.", "The transition across r²SCAN's least direct gap, at the zone-boundary point k = (0.5, 0, 0), is weak: its Kane energy 2|p|²/m is 0.63 eV, as a mean over polarisations. The first transition at that point whose mean Kane energy is 1 eV or more lies 0.99 eV higher.", "Some polarisation reaches 1 per μm at 4.12 eV, and at 4.61 eV all of them do, a spread of 0.49 eV. The first polarisation lies along c and the last at 11° from a, 81° apart.", "Up to 11 eV, the mean ε₂, smoothed by 0.1 eV, has peaks of 3.4 at 5.2 eV, 3.9 at 7.8 eV, 4.0 at 9.1 eV and 4.3 at 10.4 eV.", "The onsets share the error of HSE06's gap. In our tests on crystals other than halides to which it gave 4 to 6 eV, HSE06 missed 14 measured band gaps by 0.4 eV on average, nearly always too narrow, and 28 edges of absorption by as much, either way."]}, "run_times": {"this_property": ["HSE06 single point with band energies (18 atoms, 3×3×3 k-mesh, bands at 7 k-points): 17 s on 16 vCPUs (AMD EPYC).", "r²SCAN single point with independent-particle optics (18 atoms, 54 k-points, 164 bands, k·p interpolation between the k-points): 86 s on 4 vCPUs (AMD EPYC).", "r²SCAN single point with independent-particle optics (18 atoms, 54 k-points, 1 k-point for the optics, 52 empty bands): 32 s on 4 vCPUs (AMD EPYC).", "Together these used 12 vCPU-minutes."]}}